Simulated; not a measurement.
{"formula": "CoRh3As4", "space_group": "Pm", "property": "magnetic ground state among collinear orders", "method": {"name": "r²SCAN", "program": "dft", "known_error": "On metals of V to Ni other than oxides and halides in our tests, it told rightly whether a magnet has a net moment or is an antiferromagnet in 82 of 96, made strong magnets' net moments 14% too large on average, and gave moments to 13 of 22 that have no magnetic order. Its competing phases and elements may have used any of our builds. Put on one zero, their energies agreed within 0.13 meV per atom in nine of ten, but about one magnetic run in fifty ended in another state."}, "notes": ["The moments are spins alone, and a site's is that within a sphere whose radius is about 0.4 of its atom's shortest bond.", "A label such as Rh1 counts that element's sites, in the structure's order.", "The polarisation is averaged over about 0.1 eV.", "Moments that are too large can reverse the polarisation's sign, as they do in iron.", "r²SCAN puts the magnetic metals Cr, Fe and Co too low in energy beside many of their compounds, so one that has been made can seem unstable, most of all where that element is among its competing phases.", "In our tests r²SCAN made most magnetic metals' net moments too large, a few by over half. A weak moment can be several times too large, and even a large one may not be real."], "caution": "Some of these results are doubtful; see the notes after them.", "structure": {"cell": {"a": 5.527, "b": 3.605, "c": 6.08, "beta": 89.93}, "sites": [["Co", "1a", 0, 0, 0], ["Rh", "1a", 0.5002, 0, 0.0898], ["Rh", "1b", 0.001, 0.5, 0.5998], ["Rh", "1b", 0.4989, 0.5, 0.4911], ["As", "1a", 0.2972, 0, 0.7152], ["As", "1a", 0.8098, 0, 0.3744], ["As", "1b", 0.1892, 0.5, 0.2006], ["As", "1b", 0.7094, 0.5, 0.8862]], "relaxed_in": "r²SCAN", "starting_structure": "a calculated one from the Open Quantum Materials Database"}, "values": {"magnetic_order": "ferromagnetic", "kind_of_order_is_decided_in_this_method": true, "net_moment_μB_per_formula_unit": 1.18, "magnetisation_T": 0.11, "site_moments_μB": {"Co": 1.05, "Rh1": 0.06, "Rh2": 0.09, "Rh3": 0.04}, "spin_polarisation_at_fermi_level_percent": 29, "list_of_orders": [{"order": "parallel spins", "energy_meV_per_magnetic_atom": 0}, {"order": "spins opposed in none of the Co–Co pairs at 3.61 Å, half at 5.53 Å and none at 6.08 Å", "energy_meV_per_magnetic_atom": 9.7}, {"order": "spins opposed in none of the Co–Co pairs at 3.61 Å, all at 5.53 Å and none at 6.08 Å", "energy_meV_per_magnetic_atom": 23}, {"order": "spins opposed in all of the Co–Co pairs at 3.61 Å, none at 5.53 Å and all at 6.08 Å", "energy_meV_per_magnetic_atom": 23}]}, "ground_state": {"method": "r²SCAN", "program": "dft", "energy_above_hull_meV_per_atom": 57}, "notes_on_the_results": {"notes": ["By their coarse meshes of k-points, the list's energies can be several meV off.", "This is the lowest state found from 11 collinear starts. The list's distances and energies, per Co, are from rougher runs with fewer k-points, on the structure relaxed from parallel spins. With the full k-points, and relaxed only where that promised a gain, the best other state of short period (spins opposed in none of the pairs at 3.61 Å, all at 5.53 Å and none at 6.08 Å) lies 22 meV per Co higher. An order that turns over less often, as with two layers up and two down, or unevenly, as with one spin in four, lies closer to parallel spins, at +11.4 meV per Co with the full k-points, but isn't counted as the best other state. The list leaves out further states, from +27 up."]}}